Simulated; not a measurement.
{"material": "amorphous Ta₀.₈Dy₀.₂O₂.₃ on 4H-SiC", "family": "amorphous insulators on GaN and silicon carbide", "design": {"channel": "4H-SiC", "host": "Ta", "guest": "Dy", "share": 0.2, "nitrogen": 0}, "what": "one periodic stack of amorphous Ta₀.₈Dy₀.₂O₂.₃ and 4H-SiC(0001), with two interfaces", "formula": "Dy6Ta24C120H24O81Si120", "method": "Quenched from the melt with the learned potential PET-MAD, and partly relaxed in r²SCAN (our DFT code) with the channel's inner planes held. The barriers use this stack's line-up, HSE06 edges for the channel, and dielectric-dependent PBE0 edges for the vibrating glass. The channel is two mirrored halves, whose backs are capped with hydrogen and face each other across a gap.", "check_against_measurements": {"summary": "Barriers for holes were compared with 18 photoemission values from three groups, mostly of simple oxides on GaN. A change of insulator within one group's values was 0.63 eV off, against 1.03 eV for predicting no change, but among the metal oxides alone it was hardly better than predicting no change. Barriers for electrons failed the same check (1.6 eV off, no better than no change), and oxynitrides, the interface's own dipole and the other properties are unchecked.", "properties": {"barrier for holes": {"bar": "missed, with an error in a change of 0.63 eV, where 0.5 was allowed and predicting no change gives 1.03", "least_change_taken_as_resolved": "0.65 eV"}}, "failed": {"barrier for electrons": "an error in a change of 1.63 eV, against a bar of 0.50 and 1.60 for predicting no change"}}, "known_limit": "Against 12 measured cases on GaN and SiC, ten of this method's conduction edges were within about 0.8 eV, as often high as low. MgO's was about 3 eV too low, and that of an oxide of Al and Ti 1.5 eV too high. So a change in the barrier for electrons between insulators was no better than predicting none. Where our DFT code holds a lanthanide's 4f shell in the core, it uses pslibrary's PAW files with an added f projector. That projector was set by agreement with VASP, so a repeat in VASP isn't wholly independent.", "caveats": ["The learned potential treated Dy as Y. DFT has Dy with its 4f shell in the core, so the edges leave out any 4f levels.", "By our own rule, a cell is partly crystallised if its cations' strongest Bragg peak is over half a perfect crystal's. Glassy ones have 0.15 to 0.4 of it, and some lie between.", "The hybrid's gaps of these glasses can miss those of real films by about 2 eV either way. Silica's is 9.9 eV against a measured 8.9 (Afanas'ev and Stesmans, 2000), and MgO's barriers on GaN are 2.3 eV for holes and 0.1 for electrons, against a measured 1.2 and 2.8 (Supardan and colleagues, 2019)."], "quench_ps": 13.8, "partly_crystallised": false, "strongest_bragg_peak_of_the_cations": 0.306, "barriers_ev": {"electrons": 0.242, "holes": 2.247}, "r2scan_gap_at_one_k_point_ev": 2.092, "largest_force_left_ev_angstrom": 0.113, "structure_from_learned_potential": {"lattice_angstrom": [[9.228, 5.328, 0.0], [-9.228, 5.328, 0.0], [0.0, 0.0, 45.907]], "sites_fractional": [["Si", 0.0036, 0.506, 0.5972], ["Si", 0.1671, 0.8355, 0.5964], ["Si", 0.9984, 0.002, 0.5974], ["Si", 0.1645, 0.3352, 0.5967], ["Si", 0.3308, 0.671, 0.597], ["Si", 0.3363, 0.1739, 0.597], ["Si", 0.5017, 0.5021, 0.5965], ["Si", 0.6647, 0.8358, 0.596], ["Si", 0.5029, 0.0066, 0.5967], ["Si", 0.6654, 0.3364, 0.5961], ["Si", 0.8331, 0.6684, 0.5961], ["Si", 0.8311, 0.1722, 0.5972], ["C", 0.1669, 0.6702, 0.5821], ["C", 0.3337, 0.0042, 0.5841], ["C", 0.1653, 0.168, 0.5842], ["C", 0.3331, 0.5028, 0.5843], ["C", 0.4993, 0.8364, 0.5837], ["C", 0.5007, 0.337, 0.5821], ["C", 0.6669, 0.6699, 0.583], ["C", 0.8329, 0.0039, 0.5839], ["C", 0.6672, 0.1713, 0.5823], ["C", 0.8345, 0.5029, 0.5838], ["C", 0.9999, 0.8365, 0.5836], ["C", 0.9996, 0.3366, 0.5836], ["Si", 0.1666, 0.6671, 0.5418], ["Si", 0.3336, 0.0008, 0.5424], ["Si", 0.1662, 0.1666, 0.5424], ["Si", 0.3331, 0.5004, 0.5425], ["Si", 0.4997, 0.8338, 0.5422], ["Si", 0.5001, 0.3337, 0.5417], ["Si", 0.6666, 0.667, 0.5419], ["Si", 0.8333, 0.0008, 0.5423], ["Si", 0.6667, 0.1675, 0.5418], ["Si", 0.8336, 0.5004, 0.5422], ["Si", 1.0, 0.8339, 0.5421], ["Si", 0.9998, 0.3339, 0.5423], ["C", 0.1667, 0.5, 0.5285], ["C", 0.3333, 0.8333, 0.5285], ["C", 0.1667, 1.0, 0.5285], ["C", 0.3333, 0.3333, 0.5285], ["C", 0.5, 0.6667, 0.5285], ["C", 0.5, 0.1667, 0.5285], ["C", 0.6667, 0.5, 0.5285], ["C", 0.8333, 0.8333, 0.5285], ["C", 0.6667, 1.0, 0.5285], ["C", 0.8333, 0.3333, 0.5285], ["C", 0.0, 0.6667, 0.5285], ["C", 0.0, 0.1667, 0.5285], ["Si", 0.1667, 0.5, 0.4873], ["Si", 0.3333, 0.8333, 0.4873], ["Si", 0.1667, 1.0, 0.4873], ["Si", 0.3333, 0.3333, 0.4873], ["Si", 0.5, 0.6667, 0.4873], ["Si", 0.5, 0.1667, 0.4873], ["Si", 0.6667, 0.5, 0.4873], ["Si", 0.8333, 0.8333, 0.4873], ["Si", 0.6667, 1.0, 0.4873], ["Si", 0.8333, 0.3333, 0.4873], ["Si", 0.0, 0.6667, 0.4873], ["Si", 0.0, 0.1667, 0.4873], ["C", 0.1667, 0.6667, 0.4735], ["C", 0.3333, 0.0, 0.4735], ["C", 0.1667, 0.1667, 0.4735], ["C", 0.3333, 0.5, 0.4735], ["C", 0.5, 0.8333, 0.4735], ["C", 0.5, 0.3333, 0.4735], ["C", 0.6667, 0.6667, 0.4735], ["C", 0.8333, 0.0, 0.4735], ["C", 0.6667, 0.1667, 0.4735], ["C", 0.8333, 0.5, 0.4735], ["C", 0.0, 0.8333, 0.4735], ["C", 0.0, 0.3333, 0.4735], ["Si", 0.1667, 0.6667, 0.4324], ["Si", 0.3333, 0.0, 0.4324], ["Si", 0.1667, 0.1667, 0.4324], ["Si", 0.3333, 0.5, 0.4324], ["Si", 0.5, 0.8333, 0.4324], ["Si", 0.5, 0.3333, 0.4324], ["Si", 0.6667, 0.6667, 0.4324], ["Si", 0.8333, 0.0, 0.4324], ["Si", 0.6667, 0.1667, 0.4324], ["Si", 0.8333, 0.5, 0.4324], ["Si", 0.0, 0.8333, 0.4324], ["Si", 0.0, 0.3333, 0.4324], ["C", 1.0, 0.5, 0.4188], ["C", 0.1667, 0.8333, 0.4188], ["C", 0.0, 0.0, 0.4188], ["C", 0.1667, 0.3333, 0.4188], ["C", 0.3333, 0.6667, 0.4188], ["C", 0.3333, 0.1667, 0.4188], ["C", 0.5, 0.5, 0.4188], ["C", 0.6667, 0.8333, 0.4188], ["C", 0.5, 1.0, 0.4188], ["C", 0.6667, 0.3333, 0.4188], ["C", 0.8333, 0.6667, 0.4188], ["C", 0.8333, 0.1667, 0.4188], ["Si", 1.0, 0.5, 0.3776], ["Si", 0.1667, 0.8333, 0.3776], ["Si", 0.0, 0.0, 0.3776], ["Si", 0.1667, 0.3333, 0.3776], ["Si", 0.3333, 0.6667, 0.3776], ["Si", 0.3333, 0.1667, 0.3776], ["Si", 0.5, 0.5, 0.3776], ["Si", 0.6667, 0.8333, 0.3776], ["Si", 0.5, 1.0, 0.3776], ["Si", 0.6667, 0.3333, 0.3776], ["Si", 0.8333, 0.6667, 0.3776], ["Si", 0.8333, 0.1667, 0.3776], ["C", 0.1667, 0.6667, 0.3638], ["C", 0.3333, 0.0, 0.3638], ["C", 0.1667, 0.1667, 0.3638], ["C", 0.3333, 0.5, 0.3638], ["C", 0.5, 0.8333, 0.3638], ["C", 0.5, 0.3333, 0.3638], ["C", 0.6667, 0.6667, 0.3638], ["C", 0.8333, 0.0, 0.3638], ["C", 0.6667, 0.1667, 0.3638], ["C", 0.8333, 0.5, 0.3638], ["C", 0.0, 0.8333, 0.3638], ["C", 0.0, 0.3333, 0.3638], ["H", 0.1667, 0.6667, 0.3405], ["H", 0.3333, 0.0, 0.3405], ["H", 0.1667, 0.1667, 0.3405], ["H", 0.3333, 0.5, 0.3405], ["H", 0.5, 0.8333, 0.3405], ["H", 0.5, 0.3333, 0.3405], ["H", 0.6667, 0.6667, 0.3405], ["H", 0.8333, 0.0, 0.3405], ["H", 0.6667, 0.1667, 0.3405], ["H", 0.8333, 0.5, 0.3405], ["H", 0.0, 0.8333, 0.3405], ["H", 0.0, 0.3333, 0.3405], ["Si", 0.9996, 0.4961, 0.9993], ["Si", 0.1677, 0.8352, 0.9995], ["Si", 0.9989, 0.0003, 0.0011], ["Si", 0.1656, 0.3345, 0.9988], ["Si", 0.3355, 0.6696, 0.9984], ["Si", 0.3307, 0.1652, 0.0005], ["Si", 0.5014, 0.5044, 0.9993], ["Si", 0.6652, 0.8333, 0.9988], ["Si", 0.501, 0.0035, 0.0002], ["Si", 0.6669, 0.3351, 0.0007], ["Si", 0.8333, 0.6647, 0.0006], ["Si", 0.8349, 0.1683, 0.9985], ["C", 0.1674, 0.6674, 0.0124], ["C", 0.3329, 0.0002, 0.0141], ["C", 0.1664, 0.1676, 0.0139], ["C", 0.3348, 0.5027, 0.0127], ["C", 0.5001, 0.8355, 0.0132], ["C", 0.4985, 0.3349, 0.013], ["C", 0.6677, 0.668, 0.0137], ["C", 0.8315, 0.9994, 0.013], ["C", 0.6678, 0.1691, 0.0135], ["C", 0.8337, 0.4991, 0.014], ["C", 0.9998, 0.8324, 0.0136], ["C", 0.0001, 0.3328, 0.0141], ["Si", 0.1671, 0.6667, 0.0541], ["Si", 0.3331, 0.9997, 0.0549], ["Si", 0.1665, 0.1671, 0.0548], ["Si", 0.3335, 0.5006, 0.0542], ["Si", 0.4999, 0.8336, 0.0544], ["Si", 0.4995, 0.3337, 0.0546], ["Si", 0.6668, 0.6671, 0.0547], ["Si", 0.8328, 1.0, 0.0544], ["Si", 0.6673, 0.1673, 0.0546], ["Si", 0.8335, 0.4994, 0.0549], ["Si", 1.0, 0.833, 0.0548], ["Si", 0.9999, 0.3331, 0.0545], ["C", 0.1667, 0.5, 0.0684], ["C", 0.3333, 0.8333, 0.0684], ["C", 0.1667, 1.0, 0.0684], ["C", 0.3333, 0.3333, 0.0684], ["C", 0.5, 0.6667, 0.0684], ["C", 0.5, 0.1667, 0.0684], ["C", 0.6667, 0.5, 0.0684], ["C", 0.8333, 0.8333, 0.0684], ["C", 0.6667, 1.0, 0.0684], ["C", 0.8333, 0.3333, 0.0684], ["C", 0.0, 0.6667, 0.0684], ["C", 0.0, 0.1667, 0.0684], ["Si", 0.1667, 0.5, 0.1097], ["Si", 0.3333, 0.8333, 0.1097], ["Si", 0.1667, 1.0, 0.1097], ["Si", 0.3333, 0.3333, 0.1097], ["Si", 0.5, 0.6667, 0.1097], ["Si", 0.5, 0.1667, 0.1097], ["Si", 0.6667, 0.5, 0.1097], ["Si", 0.8333, 0.8333, 0.1097], ["Si", 0.6667, 1.0, 0.1097], ["Si", 0.8333, 0.3333, 0.1097], ["Si", 0.0, 0.6667, 0.1097], ["Si", 0.0, 0.1667, 0.1097], ["C", 0.1667, 0.6667, 0.1234], ["C", 0.3333, 0.0, 0.1234], ["C", 0.1667, 0.1667, 0.1234], ["C", 0.3333, 0.5, 0.1234], ["C", 0.5, 0.8333, 0.1234], ["C", 0.5, 0.3333, 0.1234], ["C", 0.6667, 0.6667, 0.1234], ["C", 0.8333, 0.0, 0.1234], ["C", 0.6667, 0.1667, 0.1234], ["C", 0.8333, 0.5, 0.1234], ["C", 0.0, 0.8333, 0.1234], ["C", 0.0, 0.3333, 0.1234], ["Si", 0.1667, 0.6667, 0.1646], ["Si", 0.3333, 0.0, 0.1646], ["Si", 0.1667, 0.1667, 0.1646], ["Si", 0.3333, 0.5, 0.1646], ["Si", 0.5, 0.8333, 0.1646], ["Si", 0.5, 0.3333, 0.1646], ["Si", 0.6667, 0.6667, 0.1646], ["Si", 0.8333, 0.0, 0.1646], ["Si", 0.6667, 0.1667, 0.1646], ["Si", 0.8333, 0.5, 0.1646], ["Si", 0.0, 0.8333, 0.1646], ["Si", 0.0, 0.3333, 0.1646], ["C", 1.0, 0.5, 0.1781], ["C", 0.1667, 0.8333, 0.1781], ["C", 0.0, 0.0, 0.1781], ["C", 0.1667, 0.3333, 0.1781], ["C", 0.3333, 0.6667, 0.1781], ["C", 0.3333, 0.1667, 0.1781], ["C", 0.5, 0.5, 0.1781], ["C", 0.6667, 0.8333, 0.1781], ["C", 0.5, 1.0, 0.1781], ["C", 0.6667, 0.3333, 0.1781], ["C", 0.8333, 0.6667, 0.1781], ["C", 0.8333, 0.1667, 0.1781], ["Si", 1.0, 0.5, 0.2194], ["Si", 0.1667, 0.8333, 0.2194], ["Si", 0.0, 0.0, 0.2194], ["Si", 0.1667, 0.3333, 0.2194], ["Si", 0.3333, 0.6667, 0.2194], ["Si", 0.3333, 0.1667, 0.2194], ["Si", 0.5, 0.5, 0.2194], ["Si", 0.6667, 0.8333, 0.2194], ["Si", 0.5, 1.0, 0.2194], ["Si", 0.6667, 0.3333, 0.2194], ["Si", 0.8333, 0.6667, 0.2194], ["Si", 0.8333, 0.1667, 0.2194], ["C", 0.1667, 0.6667, 0.2331], ["C", 0.3333, 0.0, 0.2331], ["C", 0.1667, 0.1667, 0.2331], ["C", 0.3333, 0.5, 0.2331], ["C", 0.5, 0.8333, 0.2331], ["C", 0.5, 0.3333, 0.2331], ["C", 0.6667, 0.6667, 0.2331], ["C", 0.8333, 0.0, 0.2331], ["C", 0.6667, 0.1667, 0.2331], ["C", 0.8333, 0.5, 0.2331], ["C", 0.0, 0.8333, 0.2331], ["C", 0.0, 0.3333, 0.2331], ["H", 0.1667, 0.6667, 0.2564], ["H", 0.3333, 0.0, 0.2564], ["H", 0.1667, 0.1667, 0.2564], ["H", 0.3333, 0.5, 0.2564], ["H", 0.5, 0.8333, 0.2564], ["H", 0.5, 0.3333, 0.2564], ["H", 0.6667, 0.6667, 0.2564], ["H", 0.8333, 0.0, 0.2564], ["H", 0.6667, 0.1667, 0.2564], ["H", 0.8333, 0.5, 0.2564], ["H", 0.0, 0.8333, 0.2564], ["H", 0.0, 0.3333, 0.2564], ["O", 0.325, 0.1494, 0.9646], ["O", 0.5729, 0.7682, 0.8467], ["O", 0.6562, 0.3331, 0.6319], ["O", 0.1915, 0.5307, 0.6809], ["Ta", 0.5387, 0.5583, 0.8381], ["O", 0.5123, 0.4959, 0.6319], ["O", 0.7674, 0.5595, 0.7984], ["O", 0.4661, 0.5232, 0.7423], ["Ta", 0.5211, 0.1648, 0.9368], ["Ta", 0.1695, 0.6828, 0.6575], ["Ta", 0.9622, 0.2054, 0.8538], ["O", 0.2121, 0.9951, 0.7461], ["O", 0.7688, 0.1433, 0.7444], ["Dy", 0.3365, 0.311, 0.8875], ["Ta", 0.0341, 0.4124, 0.7908], ["O", 0.049, 0.4796, 0.907], ["O", 0.0142, 0.228, 0.695], ["O", 0.1722, 0.2291, 0.7488], ["O", 0.8233, 0.1359, 0.8828], ["O", 0.1145, 0.2995, 0.88], ["O", 0.6632, 0.4891, 0.684], ["O", 0.6454, 0.8164, 0.9637], ["O", 0.3602, 0.5384, 0.9107], ["O", 0.7952, 0.8058, 0.6913], ["Ta", 0.8305, 0.5002, 0.6992], ["O", 0.1606, 0.1636, 0.9181], ["O", 0.655, 0.6599, 0.9167], ["O", 0.6555, 0.1807, 0.9137], ["O", 0.5521, 0.0945, 0.7899], ["O", 0.1662, 0.845, 0.9636], ["O", 0.6535, 0.3415, 0.964], ["O", 0.5144, 0.0049, 0.8647], ["Ta", 0.3255, 0.9499, 0.8733], ["O", 0.0223, 0.5242, 0.6324], ["O", 0.1892, 0.1107, 0.7983], ["O", 0.522, 0.7773, 0.7143], ["O", 0.8181, 0.1791, 0.6327], ["O", 0.5194, 0.5226, 0.963], ["O", 0.5201, 0.3451, 0.918], ["Ta", 0.4141, 0.0634, 0.7586], ["O", 0.9544, 0.1808, 0.784], ["O", 0.2273, 0.4409, 0.7887], ["Ta", 0.9616, 0.2089, 0.7366], ["Ta", 0.8529, 0.7503, 0.8865], ["O", 0.3589, 0.484, 0.8547], ["O", 0.0274, 0.85, 0.9148], ["O", 0.7224, 0.6342, 0.8578], ["O", 0.4459, 0.2615, 0.771], ["O", 0.0645, 0.605, 0.7883], ["O", 0.3159, 0.6778, 0.6323], ["O", 0.8254, 0.6431, 0.9649], ["O", 0.5234, 0.0252, 0.6317], ["O", 0.5246, 0.3729, 0.846], ["O", 0.8104, 0.3296, 0.6854], ["Ta", 0.4965, 0.6933, 0.9343], ["O", 0.5014, 0.5062, 0.799], ["O", 0.1631, 0.3352, 0.9641], ["O", 0.3766, 0.873, 0.7492], ["Ta", 0.066, 0.0063, 0.7644], ["O", 0.982, 0.9879, 0.6342], ["Dy", 0.6152, 0.329, 0.8065], ["Ta", 0.9235, 0.6537, 0.7756], ["O", 0.8373, 0.17, 0.9637], ["O", 0.2575, 0.902, 0.834], ["O", 0.9973, 0.8213, 0.8575], ["O", 0.2308, 0.7629, 0.8887], ["O", 0.8031, 0.8936, 0.8844], ["O", 0.9105, 0.7925, 0.751], ["Ta", 0.6748, 0.5144, 0.9372], ["O", 0.8303, 0.6774, 0.6326], ["O", 0.2621, 0.0967, 0.8634], ["O", 0.6357, 0.0234, 0.6858], ["O", 0.6706, 0.8317, 0.6327], ["O", 0.0343, 0.4043, 0.7481], ["Ta", 0.4629, 0.9069, 0.7102], ["O", 0.3512, 0.6784, 0.9624], ["O", 0.7571, 0.0661, 0.8304], ["O", 0.3406, 0.35, 0.682], ["Dy", 0.6917, 0.7722, 0.7375], ["O", 0.0243, 0.8491, 0.7968], ["Ta", 0.1731, 0.3565, 0.6728], ["O", 0.3407, 0.0408, 0.9137], ["Ta", 0.4924, 0.3444, 0.6592], ["O", 0.5137, 0.1154, 0.7254], ["O", 0.818, 0.3173, 0.795], ["O", 0.8306, 0.5724, 0.9093], ["Dy", 0.0541, 0.654, 0.9308], ["O", 0.9258, 0.0112, 0.7381], ["Ta", 0.6648, 0.1636, 0.6589], ["Ta", 0.6532, 0.9336, 0.8706], ["O", 0.0108, 0.9994, 0.9654], ["O", 0.514, 0.1951, 0.675], ["Ta", 0.152, 0.0142, 0.9388], ["O", 0.3064, 0.8281, 0.6847], ["O", 0.6834, 0.9006, 0.7758], ["O", 0.3511, 0.2019, 0.632], ["O", 0.9975, 0.6458, 0.6821], ["Dy", 0.0017, 0.2855, 0.9316], ["Ta", 0.1242, 0.9795, 0.8317], ["Ta", 0.3535, 0.3883, 0.7681], ["O", 0.1534, 0.3281, 0.6328], ["Dy", 0.2094, 0.5477, 0.8755], ["O", 0.9965, 0.4913, 0.9641], ["Ta", 0.8209, 0.8261, 0.6526], ["Ta", 0.7368, 0.0833, 0.7886], ["O", 0.5051, 0.0238, 0.9649], ["O", 0.5428, 0.8402, 0.9057], ["O", 0.1633, 0.8227, 0.6321], ["O", 0.0324, 0.3915, 0.8346], ["O", 0.0109, 0.0707, 0.8409], ["O", 0.8475, 0.5301, 0.74]]}, "structure_after_r2scan": {"lattice_angstrom": [[9.228, 5.328, 0.0], [-9.228, 5.328, 0.0], [0.0, 0.0, 45.907]], "sites_fractional": [["Si", 0.0033, 0.5038, 0.5972], ["Si", 0.1672, 0.8334, 0.5968], ["Si", 0.9989, 0.0007, 0.5974], ["Si", 0.1643, 0.3331, 0.5967], ["Si", 0.3309, 0.6685, 0.5971], ["Si", 0.3361, 0.1718, 0.5972], ["Si", 0.5021, 0.5002, 0.5966], ["Si", 0.6648, 0.834, 0.5962], ["Si", 0.5021, 0.0042, 0.5967], ["Si", 0.6653, 0.3342, 0.5962], ["Si", 0.8332, 0.6671, 0.5962], ["Si", 0.8312, 0.1702, 0.597], ["C", 0.1669, 0.6686, 0.5822], ["C", 0.3332, 0.0023, 0.5841], ["C", 0.1657, 0.1666, 0.5841], ["C", 0.3333, 0.5009, 0.5844], ["C", 0.4993, 0.8345, 0.5838], ["C", 0.5007, 0.3351, 0.5822], ["C", 0.6668, 0.6683, 0.583], ["C", 0.8329, 0.0024, 0.5839], ["C", 0.6669, 0.1693, 0.5823], ["C", 0.8342, 0.5013, 0.5839], ["C", 0.0004, 0.835, 0.5837], ["C", 0.9996, 0.3349, 0.5836], ["Si", 0.1667, 0.6669, 0.5418], ["Si", 0.3334, 0.0004, 0.5425], ["Si", 0.1662, 0.1662, 0.5424], ["Si", 0.3332, 0.5001, 0.5425], ["Si", 0.4997, 0.8334, 0.5423], ["Si", 0.5001, 0.3333, 0.5418], ["Si", 0.6665, 0.6666, 0.542], ["Si", 0.8333, 0.0005, 0.5423], ["Si", 0.6666, 0.1671, 0.5418], ["Si", 0.8336, 0.5002, 0.5423], ["Si", 0.0002, 0.8336, 0.5422], ["Si", 0.9998, 0.3337, 0.5423], ["C", 0.1667, 0.5, 0.5285], ["C", 0.3333, 0.8333, 0.5285], ["C", 0.1667, 1.0, 0.5285], ["C", 0.3333, 0.3333, 0.5285], ["C", 0.5, 0.6667, 0.5285], ["C", 0.5, 0.1667, 0.5285], ["C", 0.6667, 0.5, 0.5285], ["C", 0.8333, 0.8333, 0.5285], ["C", 0.6667, 1.0, 0.5285], ["C", 0.8333, 0.3333, 0.5285], ["C", 0.0, 0.6667, 0.5285], ["C", 0.0, 0.1667, 0.5285], ["Si", 0.1667, 0.5, 0.4873], ["Si", 0.3333, 0.8333, 0.4873], ["Si", 0.1667, 1.0, 0.4873], ["Si", 0.3333, 0.3333, 0.4873], ["Si", 0.5, 0.6667, 0.4873], ["Si", 0.5, 0.1667, 0.4873], ["Si", 0.6667, 0.5, 0.4873], ["Si", 0.8333, 0.8333, 0.4873], ["Si", 0.6667, 1.0, 0.4873], ["Si", 0.8333, 0.3333, 0.4873], ["Si", 0.0, 0.6667, 0.4873], ["Si", 0.0, 0.1667, 0.4873], ["C", 0.1667, 0.6667, 0.4735], ["C", 0.3333, 0.0, 0.4735], ["C", 0.1667, 0.1667, 0.4735], ["C", 0.3333, 0.5, 0.4735], ["C", 0.5, 0.8333, 0.4735], ["C", 0.5, 0.3333, 0.4735], ["C", 0.6667, 0.6667, 0.4735], ["C", 0.8333, 0.0, 0.4735], ["C", 0.6667, 0.1667, 0.4735], ["C", 0.8333, 0.5, 0.4735], ["C", 0.0, 0.8333, 0.4735], ["C", 0.0, 0.3333, 0.4735], ["Si", 0.1667, 0.6667, 0.4324], ["Si", 0.3333, 0.0, 0.4324], ["Si", 0.1667, 0.1667, 0.4324], ["Si", 0.3333, 0.5, 0.4324], ["Si", 0.5, 0.8333, 0.4324], ["Si", 0.5, 0.3333, 0.4324], ["Si", 0.6667, 0.6667, 0.4324], ["Si", 0.8333, 0.0, 0.4324], ["Si", 0.6667, 0.1667, 0.4324], ["Si", 0.8333, 0.5, 0.4324], ["Si", 0.0, 0.8333, 0.4324], ["Si", 0.0, 0.3333, 0.4324], ["C", 1.0, 0.5, 0.4188], ["C", 0.1667, 0.8333, 0.4188], ["C", 0.0, 0.0, 0.4188], ["C", 0.1667, 0.3333, 0.4188], ["C", 0.3333, 0.6667, 0.4188], ["C", 0.3333, 0.1667, 0.4188], ["C", 0.5, 0.5, 0.4188], ["C", 0.6667, 0.8333, 0.4188], ["C", 0.5, 1.0, 0.4188], ["C", 0.6667, 0.3333, 0.4188], ["C", 0.8333, 0.6667, 0.4188], ["C", 0.8333, 0.1667, 0.4188], ["Si", 1.0, 0.5, 0.3776], ["Si", 0.1667, 0.8333, 0.3776], ["Si", 0.0, 0.0, 0.3776], ["Si", 0.1667, 0.3333, 0.3776], ["Si", 0.3333, 0.6667, 0.3776], ["Si", 0.3333, 0.1667, 0.3776], ["Si", 0.5, 0.5, 0.3776], ["Si", 0.6667, 0.8333, 0.3776], ["Si", 0.5, 1.0, 0.3776], ["Si", 0.6667, 0.3333, 0.3776], ["Si", 0.8333, 0.6667, 0.3776], ["Si", 0.8333, 0.1667, 0.3776], ["C", 0.1667, 0.6667, 0.3638], ["C", 0.3333, 0.0, 0.3638], ["C", 0.1667, 0.1667, 0.3638], ["C", 0.3333, 0.5, 0.3638], ["C", 0.5, 0.8333, 0.3638], ["C", 0.5, 0.3333, 0.3638], ["C", 0.6667, 0.6667, 0.3638], ["C", 0.8333, 0.0, 0.3638], ["C", 0.6667, 0.1667, 0.3638], ["C", 0.8333, 0.5, 0.3638], ["C", 0.0, 0.8333, 0.3638], ["C", 0.0, 0.3333, 0.3638], ["H", 0.1667, 0.6667, 0.3405], ["H", 0.3333, 0.0, 0.3405], ["H", 0.1667, 0.1667, 0.3405], ["H", 0.3333, 0.5, 0.3405], ["H", 0.5, 0.8333, 0.3405], ["H", 0.5, 0.3333, 0.3405], ["H", 0.6667, 0.6667, 0.3405], ["H", 0.8333, 0.0, 0.3405], ["H", 0.6667, 0.1667, 0.3405], ["H", 0.8333, 0.5, 0.3405], ["H", 0.0, 0.8333, 0.3405], ["H", 0.0, 0.3333, 0.3405], ["Si", 0.9988, 0.494, 1.0], ["Si", 0.1669, 0.832, 0.0], ["Si", 0.9984, 0.9975, 0.0014], ["Si", 0.1656, 0.3321, 0.9993], ["Si", 0.3347, 0.6667, 0.999], ["Si", 0.3298, 0.1618, 0.0006], ["Si", 0.5008, 0.5014, 0.9999], ["Si", 0.6647, 0.8306, 0.9993], ["Si", 0.5004, 0.0006, 0.0008], ["Si", 0.6663, 0.3314, 0.0013], ["Si", 0.8321, 0.6617, 0.0014], ["Si", 0.8351, 0.1661, 0.9987], ["C", 0.1672, 0.6651, 0.0126], ["C", 0.3325, 0.9977, 0.0143], ["C", 0.166, 0.1651, 0.0139], ["C", 0.3344, 0.5003, 0.0129], ["C", 0.4996, 0.8331, 0.0133], ["C", 0.4978, 0.332, 0.0129], ["C", 0.667, 0.6657, 0.0139], ["C", 0.8313, 0.9971, 0.013], ["C", 0.6678, 0.1664, 0.0136], ["C", 0.8328, 0.4964, 0.0143], ["C", 0.9991, 0.8301, 0.0138], ["C", 0.0, 0.3307, 0.0142], ["Si", 0.1672, 0.6663, 0.0543], ["Si", 0.3329, 0.9992, 0.055], ["Si", 0.1665, 0.1666, 0.0548], ["Si", 0.3335, 0.5002, 0.0544], ["Si", 0.4997, 0.8331, 0.0545], ["Si", 0.4991, 0.3331, 0.0547], ["Si", 0.6666, 0.6667, 0.0548], ["Si", 0.8327, 0.9995, 0.0544], ["Si", 0.6674, 0.1669, 0.0547], ["Si", 0.8332, 0.4988, 0.0551], ["Si", 0.9998, 0.8326, 0.0549], ["Si", 0.9998, 0.3326, 0.0546], ["C", 0.1667, 0.5, 0.0684], ["C", 0.3333, 0.8333, 0.0684], ["C", 0.1667, 1.0, 0.0684], ["C", 0.3333, 0.3333, 0.0684], ["C", 0.5, 0.6667, 0.0684], ["C", 0.5, 0.1667, 0.0684], ["C", 0.6667, 0.5, 0.0684], ["C", 0.8333, 0.8333, 0.0684], ["C", 0.6667, 1.0, 0.0684], ["C", 0.8333, 0.3333, 0.0684], ["C", 0.0, 0.6667, 0.0684], ["C", 0.0, 0.1667, 0.0684], ["Si", 0.1667, 0.5, 0.1097], ["Si", 0.3333, 0.8333, 0.1097], ["Si", 0.1667, 1.0, 0.1097], ["Si", 0.3333, 0.3333, 0.1097], ["Si", 0.5, 0.6667, 0.1097], ["Si", 0.5, 0.1667, 0.1097], ["Si", 0.6667, 0.5, 0.1097], ["Si", 0.8333, 0.8333, 0.1097], ["Si", 0.6667, 1.0, 0.1097], ["Si", 0.8333, 0.3333, 0.1097], ["Si", 0.0, 0.6667, 0.1097], ["Si", 0.0, 0.1667, 0.1097], ["C", 0.1667, 0.6667, 0.1234], ["C", 0.3333, 0.0, 0.1234], ["C", 0.1667, 0.1667, 0.1234], ["C", 0.3333, 0.5, 0.1234], ["C", 0.5, 0.8333, 0.1234], ["C", 0.5, 0.3333, 0.1234], ["C", 0.6667, 0.6667, 0.1234], ["C", 0.8333, 0.0, 0.1234], ["C", 0.6667, 0.1667, 0.1234], ["C", 0.8333, 0.5, 0.1234], ["C", 0.0, 0.8333, 0.1234], ["C", 0.0, 0.3333, 0.1234], ["Si", 0.1667, 0.6667, 0.1646], ["Si", 0.3333, 0.0, 0.1646], ["Si", 0.1667, 0.1667, 0.1646], ["Si", 0.3333, 0.5, 0.1646], ["Si", 0.5, 0.8333, 0.1646], ["Si", 0.5, 0.3333, 0.1646], ["Si", 0.6667, 0.6667, 0.1646], ["Si", 0.8333, 0.0, 0.1646], ["Si", 0.6667, 0.1667, 0.1646], ["Si", 0.8333, 0.5, 0.1646], ["Si", 0.0, 0.8333, 0.1646], ["Si", 0.0, 0.3333, 0.1646], ["C", 1.0, 0.5, 0.1781], ["C", 0.1667, 0.8333, 0.1781], ["C", 0.0, 0.0, 0.1781], ["C", 0.1667, 0.3333, 0.1781], ["C", 0.3333, 0.6667, 0.1781], ["C", 0.3333, 0.1667, 0.1781], ["C", 0.5, 0.5, 0.1781], ["C", 0.6667, 0.8333, 0.1781], ["C", 0.5, 1.0, 0.1781], ["C", 0.6667, 0.3333, 0.1781], ["C", 0.8333, 0.6667, 0.1781], ["C", 0.8333, 0.1667, 0.1781], ["Si", 1.0, 0.5, 0.2194], ["Si", 0.1667, 0.8333, 0.2194], ["Si", 0.0, 0.0, 0.2194], ["Si", 0.1667, 0.3333, 0.2194], ["Si", 0.3333, 0.6667, 0.2194], ["Si", 0.3333, 0.1667, 0.2194], ["Si", 0.5, 0.5, 0.2194], ["Si", 0.6667, 0.8333, 0.2194], ["Si", 0.5, 1.0, 0.2194], ["Si", 0.6667, 0.3333, 0.2194], ["Si", 0.8333, 0.6667, 0.2194], ["Si", 0.8333, 0.1667, 0.2194], ["C", 0.1667, 0.6667, 0.2331], ["C", 0.3333, 0.0, 0.2331], ["C", 0.1667, 0.1667, 0.2331], ["C", 0.3333, 0.5, 0.2331], ["C", 0.5, 0.8333, 0.2331], ["C", 0.5, 0.3333, 0.2331], ["C", 0.6667, 0.6667, 0.2331], ["C", 0.8333, 0.0, 0.2331], ["C", 0.6667, 0.1667, 0.2331], ["C", 0.8333, 0.5, 0.2331], ["C", 0.0, 0.8333, 0.2331], ["C", 0.0, 0.3333, 0.2331], ["H", 0.1667, 0.6667, 0.2564], ["H", 0.3333, 0.0, 0.2564], ["H", 0.1667, 0.1667, 0.2564], ["H", 0.3333, 0.5, 0.2564], ["H", 0.5, 0.8333, 0.2564], ["H", 0.5, 0.3333, 0.2564], ["H", 0.6667, 0.6667, 0.2564], ["H", 0.8333, 0.0, 0.2564], ["H", 0.6667, 0.1667, 0.2564], ["H", 0.8333, 0.5, 0.2564], ["H", 0.0, 0.8333, 0.2564], ["H", 0.0, 0.3333, 0.2564], ["O", 0.3231, 0.1422, 0.9645], ["O", 0.5773, 0.7536, 0.8474], ["O", 0.6552, 0.328, 0.6321], ["O", 0.1847, 0.5185, 0.6808], ["Ta", 0.54, 0.5439, 0.8389], ["O", 0.514, 0.4922, 0.632], ["O", 0.7661, 0.5474, 0.7978], ["O", 0.4637, 0.5113, 0.7436], ["Ta", 0.5197, 0.1564, 0.9371], ["Ta", 0.1692, 0.6764, 0.6574], ["Ta", 0.9641, 0.1898, 0.8542], ["O", 0.2183, 0.9808, 0.7444], ["O", 0.7718, 0.1264, 0.7448], ["Dy", 0.3367, 0.2944, 0.888], ["Ta", 0.0321, 0.3941, 0.7916], ["O", 0.0516, 0.4645, 0.9082], ["O", 0.0172, 0.2112, 0.6955], ["O", 0.1699, 0.2103, 0.7495], ["O", 0.8242, 0.1202, 0.8833], ["O", 0.1176, 0.2866, 0.8798], ["O", 0.6641, 0.4842, 0.6841], ["O", 0.6445, 0.8104, 0.964], ["O", 0.3599, 0.5243, 0.9119], ["O", 0.8038, 0.8087, 0.6916], ["Ta", 0.831, 0.4919, 0.6987], ["O", 0.1578, 0.1527, 0.9185], ["O", 0.6588, 0.6517, 0.9173], ["O", 0.6467, 0.1624, 0.9132], ["O", 0.5529, 0.0811, 0.7901], ["O", 0.1643, 0.8388, 0.9639], ["O", 0.6533, 0.3339, 0.9644], ["O", 0.5137, 0.9878, 0.8648], ["Ta", 0.3269, 0.9357, 0.8744], ["O", 0.021, 0.5195, 0.6325], ["O", 0.1902, 0.0868, 0.798], ["O", 0.5329, 0.7705, 0.714], ["O", 0.8176, 0.1756, 0.6325], ["O", 0.5181, 0.5177, 0.9632], ["O", 0.5193, 0.3362, 0.9188], ["Ta", 0.4186, 0.0501, 0.7583], ["O", 0.9536, 0.1709, 0.7852], ["O", 0.226, 0.4216, 0.7899], ["Ta", 0.9653, 0.1934, 0.7369], ["Ta", 0.8508, 0.7335, 0.8877], ["O", 0.3631, 0.4712, 0.8562], ["O", 0.0263, 0.8383, 0.915], ["O", 0.7211, 0.6155, 0.8589], ["O", 0.4455, 0.2464, 0.7705], ["O", 0.063, 0.5876, 0.7883], ["O", 0.3162, 0.6723, 0.6324], ["O", 0.8223, 0.638, 0.9656], ["O", 0.5198, 0.0201, 0.6318], ["O", 0.5262, 0.3579, 0.8469], ["O", 0.8123, 0.3227, 0.6848], ["Ta", 0.4956, 0.6794, 0.9359], ["O", 0.4989, 0.4826, 0.7998], ["O", 0.1659, 0.332, 0.9646], ["O", 0.3809, 0.8601, 0.7488], ["Ta", 0.0716, 0.9848, 0.764], ["O", 0.9833, 0.9867, 0.6341], ["Dy", 0.6131, 0.3169, 0.8067], ["Ta", 0.9226, 0.6336, 0.7749], ["O", 0.8391, 0.1669, 0.9639], ["O", 0.2536, 0.8795, 0.8355], ["O", 0.9935, 0.8023, 0.8577], ["O", 0.2342, 0.7508, 0.8907], ["O", 0.8049, 0.8792, 0.8848], ["O", 0.9204, 0.775, 0.749], ["Ta", 0.6766, 0.5058, 0.9382], ["O", 0.831, 0.6771, 0.6327], ["O", 0.2612, 0.0796, 0.8632], ["O", 0.637, 0.0171, 0.6848], ["O", 0.6717, 0.8293, 0.6328], ["O", 0.0348, 0.3861, 0.7486], ["Ta", 0.4687, 0.8961, 0.7099], ["O", 0.3494, 0.672, 0.9625], ["O", 0.7596, 0.0524, 0.8307], ["O", 0.3413, 0.3465, 0.6822], ["Dy", 0.7013, 0.7667, 0.7384], ["O", 0.0211, 0.8289, 0.7964], ["Ta", 0.1706, 0.3464, 0.6726], ["O", 0.3383, 0.0308, 0.914], ["Ta", 0.4919, 0.3405, 0.6593], ["O", 0.522, 0.1039, 0.7255], ["O", 0.8159, 0.3039, 0.7952], ["O", 0.8325, 0.5587, 0.9107], ["Dy", 0.0589, 0.6436, 0.9313], ["O", 0.9214, 0.9927, 0.7414], ["Ta", 0.6635, 0.1585, 0.6584], ["Ta", 0.6539, 0.9183, 0.8718], ["O", 0.01, 0.9945, 0.9655], ["O", 0.5148, 0.1919, 0.6756], ["Ta", 0.15, 0.0031, 0.9395], ["O", 0.3107, 0.8154, 0.6849], ["O", 0.6814, 0.885, 0.7768], ["O", 0.3509, 0.1973, 0.6323], ["O", 0.0008, 0.64, 0.6828], ["Dy", 0.0064, 0.2682, 0.9321], ["Ta", 0.1219, 0.9572, 0.8324], ["Ta", 0.3529, 0.3728, 0.7687], ["O", 0.1522, 0.322, 0.6327], ["Dy", 0.2129, 0.5348, 0.8772], ["O", 0.9954, 0.4886, 0.9649], ["Ta", 0.8234, 0.8265, 0.6527], ["Ta", 0.7373, 0.0696, 0.7894], ["O", 0.5041, 0.0176, 0.9653], ["O", 0.544, 0.8254, 0.9063], ["O", 0.1641, 0.8188, 0.6326], ["O", 0.031, 0.3761, 0.835], ["O", 0.0147, 0.0566, 0.8409], ["O", 0.8426, 0.5076, 0.7398]]}, "definitions": "The barrier for holes is the channel's valence edge less the insulator's, and that for electrons is the insulator's conduction edge less the channel's. By our own rule, the glass's valence edge passes over one filled level for every 20 anions, which in oxides usually puts it 0.2 to 0.7 eV under the highest, and with nitrogen can put it further. Its conduction edge passes over up to as many empty levels that are spread over fewer than ten atoms.", "run_times": ["r²SCAN and HSE06 on the channel's crystal in our DFT code (8 atoms): 8 s on 16 vCPUs (Intel Xeon).", "melt, quench and vibrations of the glass with PET-MAD, 6 runs (99 atoms): 904 to 1,791 s each on 4 vCPUs (AMD EPYC, Intel Xeon).", "r²SCAN relaxation of the glass in our DFT code, 6 runs (99 atoms): 197 to 873 s each on 16 vCPUs (Intel Xeon).", "levels of the glass in our DFT code, once with HSE06 and twice with dielectric-dependent PBE0, 6 runs (99 atoms): 336 to 474 s each on 16 vCPUs (Intel Xeon).", "melt and quench of the insulator on the channel with PET-MAD, 10 runs (279 atoms): 509 to 1,966 s each on 16 vCPUs (AMD EPYC, Intel Xeon).", "r²SCAN relaxation of the stack in our DFT code, 10 runs (375 atoms): 226 to 794 s each on 16 vCPUs (Intel Xeon)."]}